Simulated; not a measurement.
{"formula": "Y2C3", "space_group": "I-43d", "property": "phonon-limited electrical resistivity", "method": {"name": "An attempt at harmonic phonons and their coupling to the electrons by linear response in r²SCAN, without spin–orbit coupling", "program": "dft", "known_error": "In our tests, several metals that have been made had an imaginary phonon in PBEsol, and of the 48 that didn't, three had one in r²SCAN."}, "structure": {"cell": {"a": 8.243}, "sites": [["Y", "16c", 0.0501, 0.0501, 0.0501], ["C", "24d", 0.2944, 0, 0.25]], "relaxed_in": "r²SCAN", "starting_structure": "a calculated one from the Materials Project"}, "values": {"resistivity_300K_microohm_cm": null}, "ground_state": {"method": "r²SCAN", "program": "dft", "energy_above_hull_meV_per_atom": 70, "magnetic_order": "none"}, "notes_on_the_results": {"notes": ["No value is given. In r²SCAN it has an imaginary harmonic phonon, of 12.3i meV at Γ. The crystal may distort, or be held by its atoms' own motion, or the functional may be wrong. Over the three modes of that frequency, C has 95% of the atoms' mean square displacement. Of the mean square motion between C and its nearest neighbours (C), nearly all is across the bonds. The run stops at the first phonon past about 2.5i meV, so any that it hadn't reached may be more strongly imaginary."]}, "run_times": {"this_property": ["r²SCAN single point, 2 runs (20 atoms): 9 s (32 k-points) and 19 s (7×7×7 k-mesh) on 4 vCPUs (AMD EPYC).", "r²SCAN relaxation (20 atoms, 6×6×6 k-mesh, 4 steps): 12 s on 16 vCPUs (AMD EPYC).", "r²SCAN DFPT electron–phonon coupling with its ground state, Boltzmann resistivity and Eliashberg equations, stopped early after an imaginary phonon (20 atoms, 4×4×4 k-mesh, 2×2×2 q-mesh): 2.4 min on 16 vCPUs (AMD EPYC).", "Together these used 44 vCPU-minutes."]}}